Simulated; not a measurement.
{"formula": "NaAgNpBr6", "space_group": "P-31c", "property": "relaxed structure and formation energy", "method": {"name": "r²SCAN+U (U = 1 eV on Np)", "program": "dft", "known_error": "On 18 oxides and halides of Np and Pu in our tests, each left out of the fit of its elements' energies, it missed measured formation enthalpies by 0.04 eV per atom on average, but, partly against estimated enthalpies, it put some halides 0.05 to 0.27 too low."}, "notes": ["A learned potential took the relaxation's first steps, and DFT finished it. No distortion of lower symmetry was looked for, except any that an order of spins or orbitals brings, so the crystal may be unstable against one.", "The values with spin–orbit coupling rest on a further run, with no atom moved and the spins started along c. All the others leave it out.", "The hull is built from a list of measured and predicted phases of these elements, in the same method. Most of those were relaxed by a learned potential and then loosely by DFT, which in a few left the potential's cell as it was.", "The energies of the metals with a U, and of O₂, F₂ and Cl₂, each have a shift that is fitted to measured formation enthalpies.", "In our tests on halides, partly against estimated enthalpies, the method favoured trivalent Np too much, by up to 0.25 eV per atom, which bears on the energy above the hull.", "The formation energy is relative to bcc Na, fcc Ag, Np's fitted energy and solid Br₂.", "Our list of phases has no other structure of this formula, so none was compared.", "The moments on neptunium are the spins alone, without the orbital moment, which opposes the spin and is usually as large or larger. The real moments on neptunium, and their order, may be quite different, or they may vanish.", "Neptunium has no stable isotope, so this crystal is radioactive.", "The formation energy isn't corrected for spin–orbit coupling.", "In our tests on NpO₂ and PuO₂, the gap in r²SCAN+U was 0.9 to 1.4 eV too narrow (against the measured gaps in McCleskey et al., J. Appl. Phys. 113, 013515, 2013).", "r²SCAN+U can choose the wrong magnetic order, or give one to a crystal that really has none."], "caution": "Some of these results are doubtful; see the notes after them.", "values": {"formation_energy_eV_per_atom": -1.405, "energy_above_hull_meV_per_atom": 2, "band_gap_eV": 1.65, "gap_is_direct": true, "least_direct_gap_eV": 1.65, "density_g_per_cm3": 4.98, "volume_Å3_per_atom": 31.38, "magnetic_order": "antiferromagnetic", "kind_of_order_is_decided_in_this_method": false, "net_moment_μB_per_formula_unit": 0.0, "band_gap_with_spin_orbit_eV": 1.58, "dimensions_of_bonding": 3, "is_polar": false, "nearest_neighbours_Å": {"Np–Br": 2.78, "Ag–Br": 2.89, "Na–Br": 2.94}, "neighbours": {"Na": "6 Br at 2.94 Å [NaBr₆ octahedron, angles 84 to 93°]", "Ag": "6 Br at 2.89 Å [AgBr₆ octahedron, angles 87 to 93°]", "Np": "6 Br at 2.78 Å [NpBr₆ octahedron]", "Br": "1 Np at 2.78 Å, 1 Ag at 2.89 Å and 1 Na at 2.94 Å"}, "lowest_mixture_of_other_formulas": [{"formula": "Ag2NpBr6", "space_group": "R-3", "share_of_atoms": 0.5, "formation_energy_eV_per_atom": -1.106, "structure_is_from": "Alexandria"}, {"formula": "Na2NpBr6", "space_group": "P-3m1", "share_of_atoms": 0.5, "formation_energy_eV_per_atom": -1.71, "structure_is_by_analogy": true}], "energy_above_that_mixture_meV_per_atom": 2}, "structure": {"cell": {"a": 7.162, "c": 12.712}, "sites": [["Na", "2c", "1/3", "2/3", 0.25], ["Ag", "2b", 0, 0, 0], ["Np", "2d", "2/3", "1/3", 0.25], ["Br", "12i", 0.018, 0.347, 0.6242]], "relaxed_in": "r²SCAN+U (U = 1 eV on Np)", "before_relaxation": {"source": "a calculated one from the Alexandria database", "space_group": "P-31c", "cell": {"a": 7.241, "c": 12.833}, "sites": [["Na", "2c", "1/3", "2/3", 0.25], ["Ag", "2b", 0, 0, 0], ["Np", "2d", "2/3", "1/3", 0.25], ["Br", "12i", 0.0222, 0.3491, 0.625]]}}, "notes_on_the_results": {"notes": ["Through its 6 Br, Na shares edges with 3 Np, and corners with 6 Ag. Through its 6 Br, Ag shares corners with 6 Na and 6 Np. Through its 6 Br, Np shares edges with 3 Na, and corners with 6 Ag.", "The magnetic order is undecided, since the lowest states are too close to rank with confidence. The spins lie 7.2 Å or more apart and hardly couple, so they would be paramagnetic at all but the lowest temperatures.", "The gap depends on the order: in r²SCAN+U and on the same k-points, another state, with a net moment of 3.0 μB per formula unit, has a gap that is 0.09 eV narrower.", "Occupations of the f shells' natural orbitals, out of 1 for each spin, with U = 1 eV on Np: Np, majority 1.00 × 3, 0.18, 0.16 × 2, 0.00 and minority 0.10, 0.09 × 2, 0.03 × 3, 0.00. These 5f orbitals are found without spin–orbit coupling, which would mix them, so the real states are combinations of them.", "The electrons with a U may settle in several states, and this is the lowest that a search found in this cell.", "The band gap is direct, at M. The conduction bands are as low at A, to within 0.01 eV."]}, "run_times": {"relaxation_and_ground_state": ["The learned potential PET-OMat, first guess at the structure, which DFT may not use (18 atoms): 11 s on 4 vCPUs (AMD EPYC).", "r²SCAN+U single point, 7 runs (18 atoms, spin-polarised): from 44 s (12 k-points, light settings) to 8.8 min (32 k-points) on 4 vCPUs (Intel Xeon), summing to 17 min.", "r²SCAN+U single point, 7 runs (spin-polarised): from 29 s (36 atoms, 16 k-points, light settings) to 5.0 min (18 atoms, 32 k-points) on 16 vCPUs (Intel Xeon), summing to 9.3 min.", "r²SCAN+U search for the lowest filling of the orbitals, 2 runs (18 atoms, 2×2×2 k-mesh, spin-polarised, light settings): 28 s to 5.1 min each on 4 vCPUs (Intel Xeon).", "r²SCAN+U relaxation (18 atoms, 32 k-points, spin-polarised, 5 steps): 97 s on 16 vCPUs (Intel Xeon).", "r²SCAN+U single point with band energies, 2 runs (18 atoms, 75 k-points, spin-polarised): 89 s (bands at 25 k-points) and 96 s (bands at 9 k-points) on 16 vCPUs (Intel Xeon).", "r²SCAN+U single point with band energies (18 atoms, 12 k-points, bands at 6 k-points, spin-polarised): 88 s on 4 vCPUs (Intel Xeon).", "r²SCAN+U+SOC single point with band energies (18 atoms, 12 k-points, bands at 6 k-points): 2.5 min on 16 vCPUs (Intel Xeon).", "Together these used 6.0 vCPU-hours."]}}